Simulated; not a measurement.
{"formula": "Fe4Pt5Au", "space_group": "P4/mmm", "property": "magnetic ground state among collinear orders", "method": {"name": "r²SCAN", "program": "dft", "known_error": "On metals of V to Ni other than oxides and halides in our tests, it told rightly whether a magnet has a net moment or is an antiferromagnet in 82 of 96, made strong magnets' net moments 14% too large on average, and gave moments to 13 of 22 that have no magnetic order. Its competing phases and elements may have used any of our builds. Put on one zero, their energies agreed within 0.13 meV per atom in nine of ten, but about one magnetic run in fifty ended in another state."}, "notes": ["The moments are spins alone, and a site's is that within a sphere whose radius is about 0.4 of its atom's shortest bond.", "A label such as Fe1 counts that element's sites, in the structure's order.", "The values with spin–orbit coupling rest on a further run, with no atom moved and the spins started along c. All the others leave it out.", "Moments that are too large can reverse the polarisation's sign, as they do in iron.", "r²SCAN puts the magnetic metals Cr, Fe and Co too low in energy beside many of their compounds, so one that has been made can seem unstable, most of all where that element is among its competing phases.", "In our tests r²SCAN made most magnetic metals' net moments too large, a few by over half. A weak moment can be several times too large, and even a large one may not be real."], "caution": "Some of these results are doubtful; see the notes after them.", "values": {"magnetic_order": "ferromagnetic", "kind_of_order_is_decided_in_this_method": false, "net_moment_μB_per_formula_unit": 14.62, "magnetisation_T": 1.18, "site_moments_μB": {"Fe1": 3.3, "Fe2": 3.32, "Pt1": 0.43, "Pt2": 0.42, "Pt3": 0.29}, "spin_polarisation_at_fermi_level_percent": -54, "with_spin_orbit": {"sizes_of_spin_moments_μB": {"Fe": 3.3, "Pt": {"from": 0.27, "to": 0.42}}, "net_spin_moment_μB_per_formula_unit": 14.49}, "without_it_on_the_same_k_points": {"sizes_of_spin_moments_μB": {"Fe": 3.31, "Pt": {"from": 0.28, "to": 0.43}}, "net_spin_moment_μB_per_formula_unit": 14.58}, "list_of_orders": [{"order": "parallel spins", "energy_meV_per_magnetic_atom": 0}, {"order": "spins opposed in none of the Fe1–Fe1 pairs at 2.75 Å, none at 3.69 Å, none of the Fe1–Fe2 pairs at 3.70 Å and all of the Fe2–Fe2 pairs at 7.94 Å", "energy_meV_per_magnetic_atom": 0.4}, {"order": "spins opposed in none of the Fe1–Fe1 pairs at 2.75 Å, all at 3.69 Å, all of the Fe1–Fe2 pairs at 3.70 Å and none of the Fe2–Fe2 pairs at 7.94 Å", "energy_meV_per_magnetic_atom": 8.1}, {"order": "spins opposed in all of the Fe1–Fe1 pairs at 2.75 Å, all at 3.69 Å, all of the Fe1–Fe2 pairs at 3.70 Å and all of the Fe2–Fe2 pairs at 7.94 Å", "energy_meV_per_magnetic_atom": 57}]}, "structure": {"cell": {"a": 2.754, "c": 19.035}, "sites": [["Fe", "2g", 0, 0, 0.097], ["Fe", "2g", 0, 0, 0.2915], ["Pt", "1c", 0.5, 0.5, 0], ["Pt", "2h", 0.5, 0.5, 0.194], ["Pt", "2h", 0.5, 0.5, 0.3849], ["Au", "1b", 0, 0, 0.5]], "relaxed_in": "r²SCAN", "starting_structure": "a calculated one from the Alexandria database"}, "ground_state": {"method": "r²SCAN", "program": "dft", "energy_above_hull_meV_per_atom": 19}, "notes_on_the_results": {"notes": ["By their coarse meshes of k-points, the list's energies can be several meV off.", "The polarisation is averaged over about 0.1 eV, and is negative since it favours the minority spin.", "The magnetic order is undecided, since the lowest states are too close to rank with confidence. One of them has opposed spins and no net moment, and the values are for another.", "This is the lowest state found from 29 collinear starts. The list's distances and energies, per Fe, are from rougher runs with fewer k-points, on the structure relaxed from parallel spins. With the full k-points, and relaxed only where that promised a gain, the best other state lies 2.9 meV per Fe higher. The list leaves out further states, from +13.2 up."]}}